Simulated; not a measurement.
{"formula": "Sr3CeS7", "space_group": "Imm2", "property": "effective masses", "method": {"name": "r²SCAN+rVV10 without spin–orbit coupling or phonons, as the bare bands' conductivity masses, averaged over each edge's carriers at 300 K", "program": "The DFT code and BoltzTraP2 26.3.1"}, "notes": ["A carrier's mass is the harmonic mean over directions.", "The distance to the next band is the least at one k-point, among the states within 0.1 eV of the edge.", "Values are capped at 50 mₑ. A heavier mass is only rough, and the interpolation's noise can make it far too light.", "Coordinates of k are in the reciprocal axes of the conventional cell.", "The remaining notes are on the crystal's structure and ground state.", "r²SCAN leaves the 4f electron of trivalent Ce at the Fermi level, which can make an insulator a metal. A partly filled 4f shell has several states in r²SCAN, and a calculation can end in one that is up to 0.1 eV per atom above the lowest.", "The gap in r²SCAN+rVV10 is typically 20 to 30% too narrow, by our tests."], "caution": "Some of these results are doubtful; see the notes after them.", "structure": {"cell": {"a": 5.426, "b": 11.505, "c": 8.799}, "sites": [["Sr", "2a", 0, 0, 0], ["Sr", "4d", 0, 0.261, 0.2952], ["Ce", "2b", 0, 0.5, 0.9084], ["S", "2a", 0, 0, 0.3452], ["S", "4c", 0.3076, 0, 0.709], ["S", "4d", 0, 0.2638, 0.9494], ["S", "4d", 0, 0.4095, 0.6042]], "relaxed_in": "r²SCAN+rVV10", "starting_structure": "a calculated one, made by putting other elements into a structure from the Materials Project or the Crystallography Open Database and relaxing it with the learned potential PET-OMat"}, "values": {"electron_mass_mₑ": 26, "electron_masses_by_direction_mₑ": {"along a": 11, "along c": 42, "along b": "over 50"}, "electron_density_of_states_mass_mₑ": 34, "effective_density_of_conduction_states_at_300_K_per_cm3": 5e+21, "conduction_bottom_at": "zone-boundary point k = (0.5, 0.5, 0.5)", "distance_to_the_next_conduction_band_eV": 0.0, "hole_mass_mₑ": 1.8, "hole_masses_by_direction_mₑ": {"along b": 1.0, "along a": 1.5, "along c": "over 50"}, "hole_density_of_states_mass_mₑ": 4.3, "effective_density_of_valence_states_at_300_K_per_cm3": 2.2e+20, "valence_top_at": "near k = (0.5, 0, 0)", "distance_to_the_next_valence_band_eV": 0.21}, "ground_state": {"method": "r²SCAN+rVV10", "program": "dft", "energy_above_hull_meV_per_atom": 3, "magnetic_order": "none"}, "notes_on_the_results": {"notes": ["Electrons, whose edge lies at the zone-boundary point k = (0.5, 0.5, 0.5): 11.3 mₑ along a, 42.0 along c and 520 along b, with a harmonic mean of 26.2. Their density-of-states mass, with all bands and valleys, is 34.2 mₑ. At the edge's own wavevector, the next band lies 0.06 eV higher. Among the states within 0.1 eV of the edge, that vertical distance falls to zero.", "Holes, whose edge lies at a point near k = (0.5, 0, 0): 1.00 mₑ along b, 1.51 along a and 67 along c, with a harmonic mean of 1.79. Their density-of-states mass, with all bands and valleys, is 4.31 mₑ. At the edge's own wavevector, the next band lies 0.39 eV lower. Among the states within 0.1 eV of the edge, that vertical distance falls to about 0.21 eV.", "HSE06 puts the conduction bottom near k = (0.2, 0, 0.6), so the electrons' masses may differ from these.", "HSE06 puts the valence top at zone-boundary point k = (0.5, 0, 0.5), so the holes' masses may differ from these.", "The conduction band may be cerium's 4f, which r²SCAN misplaces.", "The remaining notes are on the crystal's structure and ground state.", "Its Ce comes out tetravalent, with no moment, which is doubtful in a compound without N, O, F or Cl: in our tests Ce was trivalent in all 30 such compounds that had a gap and a measured structure, though most of their formulas ask for that. So the real crystal, if it exists, may have moments on Ce, and then a narrower gap or none, whatever the method's usual error."], "on_the_method": {"known_error": "We have no test on bands as narrow as its electrons', whose masses depend strongly on the functional, and whose real carriers often hop as small polarons."}}, "run_times": {"this_property": ["r²SCAN+rVV10 single point with band energies, 2 runs (11 atoms, 45 k-points): 8 s (bands at 2 k-points) and 17 s (bands at 38 k-points) on 4 vCPUs (Intel Xeon).", "r²SCAN+rVV10 single point with band energies, 4 runs (11 atoms, 45 k-points): from 16 s (bands at 231 k-points) to 27 s (bands at 320 k-points) on 16 vCPUs (Intel Xeon), summing to 91 s.", "BoltzTraP2, band interpolation and Boltzmann transport (11 atoms, 10 bands, 485 irreducible k-points): 6 s on 4 vCPUs (AMD EPYC).", "Together these used 26 vCPU-minutes."]}}